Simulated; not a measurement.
{"formula": "V3Cr2Ru3", "space_group": "Immm", "property": "orbital make-up of the electronic states", "method": {"name": "r²SCAN, with Löwdin's projections of the states", "program": "our DFT code", "known_error": "In our tests on 61 crystals, our DFT code and VASP agreed within 0.05 eV on a centre and 1 point on a share nine times in ten, but another choice of orbitals often changes a share by 10 to 60% of itself, and typically moves a centre by 0.1 eV, or by 0.3 for an early metal's d and 0.7 for a metal's p."}, "notes": ["Our DFT code projects the states on free atoms' orbitals, made orthogonal by Löwdin's method, and our own script averages over energy, so counts and shares are approximate.", "A shell's centre is the mean energy of the middle 80% of its filled states, over all its element's atoms, and its marks are the means around their 10% and 90% points. Its count includes its share of the bonds, so a formally empty shell has one too.", "Energies are from the Fermi level, and states are counted down to −12 eV, or −17 for V 3d and Cr 3d. A shell may have gaps between its marks, so its centre is a mean and needn't be a level. Weight in a distant band can pull a mark far out, and the centre too.", "Densities of states are of both spins, and are converged to about 5%, except beside narrow peaks and in dips. Those at the Fermi level are averaged over about 0.1 eV, so beside a steep edge they take in its tail.", "The rest of the states lies in shells that aren't named, such as most elements' outer s, or in no orbital, as between the atoms. Most metals' empty p shells aren't projected on, so their neighbours' counts and shares take in part of that weight.", "The remaining notes are on the crystal's structure and ground state.", "r²SCAN puts the magnetic metals Cr, Fe and Co too low in energy beside many of their compounds, so one that has been made can seem unstable, most of all where that element is among its competing phases.", "A non-collinear magnetic order, of which none was calculated, may be lower.", "r²SCAN can give a metal moments that are too large, or that the real one lacks, and can choose the wrong order."], "values": {"filled_shells": {"V 3d": {"electrons_per_atom": 3.8, "centre_eV": -2.64, "lower_mark_eV": -4.8, "upper_mark_eV": -0.5}, "Cr 3d": {"electrons_per_atom": 5.0, "centre_eV": -2.44, "lower_mark_eV": -4.2, "upper_mark_eV": -0.9}, "Ru 4d": {"electrons_per_atom": 7.3, "centre_eV": -3.45, "lower_mark_eV": -5.1, "upper_mark_eV": -1.5}}, "states_at_the_fermi_level_per_eV_per_atom": 0.76, "mean_states_per_eV_per_atom_in_ranges_from_the_fermi_level": {"−1.5 to 0 eV": 0.65, "−0.3 to 0 eV": 0.72, "0 to 0.3 eV": 0.84, "0 to 1.5 eV": 1.52}, "shares_at_the_fermi_level_percent": {"V 3d": 49, "Ru 4d": 28, "Cr 3d": 16, "the rest": 7}, "states_at_the_fermi_level_per_eV_per_atom_of_its_element": {"V 3d": 1.0, "Cr 3d": 0.5, "Ru 4d": 0.56}}, "structure": {"cell": {"a": 2.971, "b": 4.214, "c": 16.983}, "sites": [["V", "2a", 0, 0, 0], ["V", "4j", 0.5, 0, 0.372], ["Cr", "4i", 0, 0, 0.2531], ["Ru", "2c", 0.5, 0.5, 0], ["Ru", "4j", 0.5, 0, 0.1212]], "relaxed_in": "r²SCAN", "starting_structure": "a calculated one from the Alexandria database"}, "ground_state": {"method": "r²SCAN", "program": "our DFT code", "energy_above_hull_meV_per_atom": 53, "magnetic_order": "antiferromagnetic"}, "notes_on_the_results": {"notes": ["Within 1.5 eV of the Fermi level the density of states, per eV and atom and averaged over about 0.1 eV, is highest (2.07) at +0.95 eV. Within 1.5 eV of the Fermi level it is lowest (0.47) at −0.75 eV."]}, "run_times": {"this_property": ["Our DFT code, r²SCAN single point with density of states (16 atoms, 324 k-points, 1,408-point k-mesh for the density of states, spin-polarised): 2.6 min on 16 vCPUs (AMD EPYC)."]}}